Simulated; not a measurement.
{"subject": "A step of wet etching: the Si–O bond of Si(OH)F₂–OSiH₃, attacked in water by water, helped by NH₄⁺, with 3 further water molecules", "context": "The cluster is a free molecule that stands for one site of SiO₂, with no lattice to hold it. The etchant is met in ammonium salts. Clusters and etchants are crossed systematically, so this needn't be a workable etch, and one step's rate isn't a film's etch rate.", "cluster_smiles": "O[Si:1](F)(F)[O:2][SiH3]", "etchant_smiles": "[OH2:3].[NH4+]", "numbered_atoms": "1 is the centre, 2 leaves it, and 3 or an atom like it attacks. Protons on N, O, S and halogens are free to move, so the names are of the starting forms.", "total_charge": 1, "method": {"search": "A learned potential (OrbMol-v2), with a correction for the solvent that we fitted to DFT, searched at random for the complexes, intermediates and saddles, with protons passing directly or by way of the other molecules. It kept only paths on which the named etchant breaks the named bond, though a water may bind the centre too, and which leave the cluster's other bonds whole. So an attack by another of the molecules, on another bond or on a capping group may be faster. Most of that search ran on a quicker network that we taught to copy the potential, which then refined the lowest. All structures are closed shells, so no path by way of radicals, or of the solid's own electrons and holes, was searched.", "structures_and_vibrations": "B3LYP-D4 in PySCF, in a C-PCM continuum of water with SMD's radii (but at least 2 Å for metals), then converged the lowest candidates, followed each saddle downhill to both its ends by relaxations in short steps, and gave the vibrations, by differences of its forces. Its basis is def2-SVP on H to F, and def2-TZVP on heavier atoms without the main groups' f functions, with diffuse functions on N, chalcogens and halogens. Every structure, vibration and energy here is from DFT or beyond. ", "energies": "Final energies are single points by PySCF, in the def2-TZVPD basis with density fitting, in SMD's continuum of water at 25 °C, with SMD18's radii for Br and I and at least 2 Å for each metal. Elements past Kr have def2's scalar-relativistic core potentials, and there is no other relativity, no spin–orbit coupling and no counterpoise correction. The second continuum is C-PCM, with 1.2 times the van der Waals radii (1.32 Å for H, and at least 2.4 Å for metals) and no surface tensions. The values in a vacuum are on the same structures. There most ions with two or more negative charges don't bind their last electrons, which only the basis holds in. CCSD(T) is a composite estimate of its basis limit in a vacuum, with ωB97M-V's solvation energy added: Hartree–Fock in quadruple zeta, MP2's correlation extrapolated from triple and quadruple zeta (both by PySCF), and Psi4's DLPNO-CCSD(T) less its local MP2 in triple zeta, with its normal cut-offs, but for a tight one on pairs and looser ones on triples. The bases are jun-cc-pV(n+d)Z for H, B to F and Al to Cl, cc-pwCVnZ for the d block, and aug-cc-pwCVnZ less its highest diffuse shell for the heavier p block, with core potentials from Cu on. The d block's outer cores and the heavier p block's d shells are correlated, and other cores are frozen. On 14 small reactions of ours, the local approximation was 0.014 eV (0.6% of their mean size) from canonical CCSD(T) on average, and at most 0.04 eV (3%), and bound every complex a little too weakly.", "charges_and_bond_orders": "Charges, Wiberg's bond orders (both in intrinsic atomic orbitals) and frontier levels are ωB97M-V's in SMD. Atoms are numbered by their lines in that point's own structure, and angles are in degrees.", "free_energies": "A free energy adds to each method's energy the zero-point and thermal terms of a rigid rotor and harmonic oscillator, with Grimme's free-rotor entropy for soft modes, at 1 mol/L. Each state is the lowest arrangement that was found for it, with no symmetry number or entropy of conformers, so values are for one bond. Changes of conformer and of hydrogen bonds, the moves of protons away from an intermediate's centre or within the reactants' and products' complexes, and a metal's uptake of water are all taken to be fast.", "barriers_and_rates": "The barrier is the largest rise in free energy along the path, from the separate reactants, their complex, or any intermediate that is reached before that rise's top. B3LYP-D4, with estimated thermal terms, judges which minima off the path are so reached. But where such a minimum seemed deep enough to raise the barrier, and its way in lay within about 30 kJ/mol of that top, ωB97M-V at 25 °C settles it for all methods. Every method's barrier is along the path that is lowest by ωB97M-V, which needn't be its own lowest. Rates are Eyring's, with no tunnelling or recrossing. The continuum is that of pure water at 25 °C at every temperature, which is a rough stand-in for a hot or concentrated bath, and its own entropy is counted in the energy. Bringing molecules together costs a gas's entropy here, so a barrier from the separate reactants probably grows too fast with temperature, by roughly 15 kJ/mol in 100 K, and these rates give no reliable activation energy."}, "known_errors": "These calculations missed their check against measurements, in every method. On 31 measured rates of molecules in water, ωB97M-V's barriers are 13 kJ/mol (17%) off on average, which is over a hundredfold in rate. It orders 49 of 53 clearly different pairs of molecules' rates rightly, but its differences are about as far off as the measured ones are large. Against 19 etch rates of Si, Ge and their compounds, each taken as one site's barrier, it's 27 kJ/mol (30%) off, and orders only 16 of 21 clear pairs rightly, so it doesn't predict selectivities. Its 22 activation energies are 30 kJ/mol (51%) too low on average. No molecule tested an oxidation, fluoride's attack on Si, or any bond of Si or Ge but Si–O, and nothing tested HfO₂, ZrO₂, a low-k film or any III–V compound but AlN. For Si–O bonds, ωB97M-V's barriers are 13 kJ/mol (19%) too high on average for four methylsiloxanes with H₃O⁺ and OH⁻, but 30 (30%) too low against six etch rates of silica. Water's own path also runs in such a bath, so a barrier above water's doesn't mean that this etchant slows the step. In our own tests, three new searches in place of the one, with an earlier and less thorough way of following them up, moved 102 barriers by 4 kJ/mol (6%) on average, 13 of them by over 10, and by at most 26. Converging and vibrating the structures again in a triple-zeta basis on every atom moved 21 smaller cases' barriers by 1.2 kJ/mol (1.4%) on average, and by at most 4. The forces leave out the grid's response. Adding it, on a finer grid, moved 34 structures' free energies by 0.3 kJ/mol on average (0.4% of a typical barrier), and by at most 3.", "separate_reactants": {"about": "The zero of every level is the cluster alone at 1 mol/L, and the etchant together with its waters at 1 mol/L, each in the continuum. The etchant's waters are arranged as in a further search, for forms with fewer hydrogen bonds, whose softer vibrations lower the free energy. ", "cluster": {"centre": "Si2", "centre's_charge": 2.09, "centre's_neighbours": [{"atoms": "Si2–O5", "group": "O(Si), which leaves", "length_ang": 1.585, "bond_order": 0.78, "charge": -1.02, "hydrogen_bonds_accepted": 0}, {"atoms": "Si2–O1", "group": "OH", "length_ang": 1.609, "bond_order": 0.79, "charge": -0.91, "hydrogen_bonds_accepted": 0, "angle_from_the_leaving_atom": 111}, {"atoms": "Si2–F3", "group": "F", "length_ang": 1.598, "bond_order": 0.64, "charge": -0.58, "hydrogen_bonds_accepted": 0, "angle_from_the_leaving_atom": 110}, {"atoms": "Si2–F4", "group": "F", "length_ang": 1.598, "bond_order": 0.64, "charge": -0.58, "hydrogen_bonds_accepted": 0, "angle_from_the_leaving_atom": 110}], "highest_filled_eV": -11.554, "lowest_empty_eV": 0.622, "imaginary_modes_counted_as_real_per_cm": ["61i"]}, "etchant_with_its_waters": {"molecules": "NH₄⁺ + 4 H₂O", "highest_filled_eV": -11.827, "imaginary_modes_counted_as_real_per_cm": ["42i", "26i", "24i"]}}, "mechanism": "associative: the centre takes a new group, and the bond breaks afterwards", "lowest_path_found": [{"point": "the reactants' complex", "molecules": "Si₂H₄O₂F₂ + NH₄⁺ + 4 H₂O", "free_energy_at_25_C_kJ_per_mol": {"ωB97M-V": 27.5, "PBE0-D3(BJ)": 18.7, "r²SCAN-D4": 14.2, "LC-ωPBE-D3(BJ)": 28.4, "ωB97M-V in C-PCM": 32.2}, "energy_without_thermal_terms_by_ωB97M-V_kJ_per_mol": -57.5, "centre": "Si2", "centre's_charge": 2.07, "centre's_neighbours": [{"atoms": "Si2–O5", "group": "O(Si), which leaves", "length_ang": 1.591, "bond_order": 0.78, "charge": -1.02, "hydrogen_bonds_accepted": 0}, {"atoms": "Si2–O1", "group": "OH", "length_ang": 1.601, "bond_order": 0.81, "charge": -0.92, "hydrogen_bonds_accepted": 1, "angle_from_the_leaving_atom": 112}, {"atoms": "Si2–F3", "group": "F", "length_ang": 1.601, "bond_order": 0.63, "charge": -0.58, "hydrogen_bonds_accepted": 0, "angle_from_the_leaving_atom": 110}, {"atoms": "Si2–F4", "group": "F", "length_ang": 1.599, "bond_order": 0.64, "charge": -0.58, "hydrogen_bonds_accepted": 0, "angle_from_the_leaving_atom": 108}]}, {"point": "saddle 1", "what": "Between the two ends of its descents, Si2–O9 forms.", "unstable_mode_per_cm": "118i", "that_mode_mostly_changes": ["Si2–O9"], "free_energy_at_25_C_kJ_per_mol": {"ωB97M-V": 48.0, "PBE0-D3(BJ)": 46.4, "r²SCAN-D4": 38.4, "LC-ωPBE-D3(BJ)": 51.1, "ωB97M-V in C-PCM": 52.4}, "energy_without_thermal_terms_by_ωB97M-V_kJ_per_mol": -46.6, "centre": "Si2", "centre's_charge": 2.0, "centre's_neighbours": [{"atoms": "Si2–O5", "group": "O(Si), which leaves", "length_ang": 1.62, "bond_order": 0.73, "charge": -1.02, "hydrogen_bonds_accepted": 0}, {"atoms": "Si2–O1", "group": "OH", "length_ang": 1.626, "bond_order": 0.77, "charge": -0.91, "hydrogen_bonds_accepted": 1, "angle_from_the_leaving_atom": 120}, {"atoms": "Si2–F3", "group": "F", "length_ang": 1.645, "bond_order": 0.57, "charge": -0.62, "hydrogen_bonds_accepted": 0, "angle_from_the_leaving_atom": 98}, {"atoms": "Si2–F4", "group": "F", "length_ang": 1.615, "bond_order": 0.62, "charge": -0.58, "hydrogen_bonds_accepted": 0, "angle_from_the_leaving_atom": 118}, {"atoms": "Si2–O9", "group": "OH₂", "length_ang": 2.189, "bond_order": 0.25, "charge": -0.72, "hydrogen_bonds_accepted": 0, "angle_from_the_leaving_atom": 84}]}, {"point": "intermediate 1", "what": "an adduct", "molecules": "Si₂H₆O₃F₂ + NH₄⁺ + 3 H₂O", "free_energy_at_25_C_kJ_per_mol": {"ωB97M-V": 36.9, "PBE0-D3(BJ)": 34.1, "r²SCAN-D4": 25.2, "LC-ωPBE-D3(BJ)": 38.2, "ωB97M-V in C-PCM": 41.3}, "energy_without_thermal_terms_by_ωB97M-V_kJ_per_mol": -56.9, "centre": "Si2", "centre's_charge": 1.98, "centre's_neighbours": [{"atoms": "Si2–O5", "group": "O(Si), which leaves", "length_ang": 1.645, "bond_order": 0.7, "charge": -1.03, "hydrogen_bonds_accepted": 0}, {"atoms": "Si2–O1", "group": "OH", "length_ang": 1.666, "bond_order": 0.7, "charge": -0.88, "hydrogen_bonds_accepted": 1, "angle_from_the_leaving_atom": 121}, {"atoms": "Si2–F3", "group": "F", "length_ang": 1.631, "bond_order": 0.6, "charge": -0.6, "hydrogen_bonds_accepted": 0, "angle_from_the_leaving_atom": 121}, {"atoms": "Si2–F4", "group": "F", "length_ang": 1.693, "bond_order": 0.53, "charge": -0.63, "hydrogen_bonds_accepted": 0, "angle_from_the_leaving_atom": 94}, {"atoms": "Si2–O10", "group": "OH₂", "length_ang": 1.85, "bond_order": 0.43, "charge": -0.71, "hydrogen_bonds_accepted": 0, "angle_from_the_leaving_atom": 87}], "imaginary_modes_counted_as_real_per_cm": ["18i"]}, {"point": "saddle 2", "what": "Between the two ends of its descents, H17 moves from O1 to O9.", "unstable_mode_per_cm": "386i", "that_mode_mostly_changes": ["O1–H17", "O9–H17"], "free_energy_at_25_C_kJ_per_mol": {"ωB97M-V": 43.4, "PBE0-D3(BJ)": 39.9, "r²SCAN-D4": 24.7, "LC-ωPBE-D3(BJ)": 43.2, "ωB97M-V in C-PCM": 54.1}, "energy_without_thermal_terms_by_ωB97M-V_kJ_per_mol": -44.5, "note": "By ωB97M-V, with the thermal terms, it lies under a neighbouring minimum, and so is no barrier from that side.", "centre": "Si2", "centre's_charge": 1.96, "centre's_neighbours": [{"atoms": "Si2–O5", "group": "O(Si), which leaves", "length_ang": 1.654, "bond_order": 0.7, "charge": -1.02, "hydrogen_bonds_accepted": 0}, {"atoms": "Si2–O1", "group": "OH", "length_ang": 1.707, "bond_order": 0.61, "charge": -0.79, "hydrogen_bonds_accepted": 1, "angle_from_the_leaving_atom": 120}, {"atoms": "Si2–F3", "group": "F", "length_ang": 1.716, "bond_order": 0.48, "charge": -0.62, "hydrogen_bonds_accepted": 1, "angle_from_the_leaving_atom": 90}, {"atoms": "Si2–F4", "group": "F", "length_ang": 1.709, "bond_order": 0.49, "charge": -0.64, "hydrogen_bonds_accepted": 0, "angle_from_the_leaving_atom": 92}, {"atoms": "Si2–O7", "group": "OH", "length_ang": 1.676, "bond_order": 0.69, "charge": -0.89, "hydrogen_bonds_accepted": 1, "angle_from_the_leaving_atom": 123}], "other_changing_bonds": [{"atoms": "O1–H17", "length_ang": 1.239, "bond_order": 0.38}, {"atoms": "O9–H17", "length_ang": 1.175, "bond_order": 0.45}]}, {"point": "intermediate 2", "what": "an adduct", "molecules": "Si₂H₅O₃F₂⁻ + NH₄⁺ + H₃O⁺ + 2 H₂O", "free_energy_at_25_C_kJ_per_mol": {"ωB97M-V": 44.0, "PBE0-D3(BJ)": 39.8, "r²SCAN-D4": 28.7, "LC-ωPBE-D3(BJ)": 43.3, "ωB97M-V in C-PCM": 61.2}, "energy_without_thermal_terms_by_ωB97M-V_kJ_per_mol": -57.6, "centre": "Si2", "centre's_charge": 1.95, "centre's_neighbours": [{"atoms": "Si2–O5", "group": "O(Si), which leaves", "length_ang": 1.676, "bond_order": 0.65, "charge": -1.01, "hydrogen_bonds_accepted": 1}, {"atoms": "Si2–O1", "group": "OH", "length_ang": 1.664, "bond_order": 0.73, "charge": -0.92, "hydrogen_bonds_accepted": 0, "angle_from_the_leaving_atom": 121}, {"atoms": "Si2–F3", "group": "F", "length_ang": 1.726, "bond_order": 0.48, "charge": -0.64, "hydrogen_bonds_accepted": 0, "angle_from_the_leaving_atom": 91}, {"atoms": "Si2–F4", "group": "F", "length_ang": 1.713, "bond_order": 0.47, "charge": -0.62, "hydrogen_bonds_accepted": 1, "angle_from_the_leaving_atom": 90}, {"atoms": "Si2–O7", "group": "OH", "length_ang": 1.692, "bond_order": 0.65, "charge": -0.85, "hydrogen_bonds_accepted": 1, "angle_from_the_leaving_atom": 117}]}, {"point": "saddle 3", "what": "Between the two ends of its descents, H16 moves from O9 to O5.", "unstable_mode_per_cm": "395i", "that_mode_mostly_changes": ["O9–H16", "O5–H16"], "free_energy_at_25_C_kJ_per_mol": {"ωB97M-V": 56.6, "PBE0-D3(BJ)": 50.1, "r²SCAN-D4": 38.2, "LC-ωPBE-D3(BJ)": 54.7, "ωB97M-V in C-PCM": 64.2}, "energy_without_thermal_terms_by_ωB97M-V_kJ_per_mol": -33.4, "note": "By ωB97M-V, with the thermal terms, it lies under a neighbouring minimum, and so is no barrier from that side.", "centre": "Si2", "centre's_charge": 1.97, "centre's_neighbours": [{"atoms": "Si2–O5", "group": "OH(Si), which leaves", "length_ang": 1.872, "bond_order": 0.42, "charge": -0.9, "hydrogen_bonds_accepted": 0}, {"atoms": "Si2–O1", "group": "OH", "length_ang": 1.664, "bond_order": 0.7, "charge": -0.88, "hydrogen_bonds_accepted": 1, "angle_from_the_leaving_atom": 90}, {"atoms": "Si2–F3", "group": "F", "length_ang": 1.67, "bond_order": 0.54, "charge": -0.63, "hydrogen_bonds_accepted": 0, "angle_from_the_leaving_atom": 178}, {"atoms": "Si2–F4", "group": "F", "length_ang": 1.635, "bond_order": 0.59, "charge": -0.58, "hydrogen_bonds_accepted": 0, "angle_from_the_leaving_atom": 86}, {"atoms": "Si2–O10", "group": "OH", "length_ang": 1.663, "bond_order": 0.71, "charge": -0.88, "hydrogen_bonds_accepted": 1, "angle_from_the_leaving_atom": 90}], "other_changing_bonds": [{"atoms": "O5–H16", "length_ang": 1.161, "bond_order": 0.46}, {"atoms": "O9–H16", "length_ang": 1.262, "bond_order": 0.37}]}, {"point": "intermediate 3", "what": "an adduct", "molecules": "Si₂H₆O₃F₂ + NH₄⁺ + 3 H₂O", "free_energy_at_25_C_kJ_per_mol": {"ωB97M-V": 58.7, "PBE0-D3(BJ)": 54.6, "r²SCAN-D4": 43.6, "LC-ωPBE-D3(BJ)": 58.6, "ωB97M-V in C-PCM": 65.1}, "energy_without_thermal_terms_by_ωB97M-V_kJ_per_mol": -36.3, "centre": "Si2", "centre's_charge": 1.98, "centre's_neighbours": [{"atoms": "Si2–O5", "group": "OH(Si), which leaves", "length_ang": 1.913, "bond_order": 0.39, "charge": -0.87, "hydrogen_bonds_accepted": 0}, {"atoms": "Si2–O1", "group": "OH", "length_ang": 1.657, "bond_order": 0.71, "charge": -0.88, "hydrogen_bonds_accepted": 1, "angle_from_the_leaving_atom": 89}, {"atoms": "Si2–F3", "group": "F", "length_ang": 1.662, "bond_order": 0.54, "charge": -0.63, "hydrogen_bonds_accepted": 0, "angle_from_the_leaving_atom": 178}, {"atoms": "Si2–F4", "group": "F", "length_ang": 1.63, "bond_order": 0.59, "charge": -0.58, "hydrogen_bonds_accepted": 0, "angle_from_the_leaving_atom": 85}, {"atoms": "Si2–O10", "group": "OH", "length_ang": 1.658, "bond_order": 0.71, "charge": -0.88, "hydrogen_bonds_accepted": 1, "angle_from_the_leaving_atom": 89}]}, {"point": "saddle 4", "what": "Between the two ends of its descents, Si2–O5 breaks.", "unstable_mode_per_cm": "102i", "that_mode_mostly_changes": ["Si2–O5"], "free_energy_at_25_C_kJ_per_mol": {"ωB97M-V": 57.5, "PBE0-D3(BJ)": 55.9, "r²SCAN-D4": 46.7, "LC-ωPBE-D3(BJ)": 60.2, "ωB97M-V in C-PCM": 65.0}, "energy_without_thermal_terms_by_ωB97M-V_kJ_per_mol": -35.9, "note": "By ωB97M-V, with the thermal terms, it lies under a neighbouring minimum, and so is no barrier from that side.", "centre": "Si2", "centre's_charge": 1.99, "centre's_neighbours": [{"atoms": "Si2–O5", "group": "OH(Si), which leaves", "length_ang": 2.143, "bond_order": 0.26, "charge": -0.86, "hydrogen_bonds_accepted": 0}, {"atoms": "Si2–O1", "group": "OH", "length_ang": 1.638, "bond_order": 0.76, "charge": -0.91, "hydrogen_bonds_accepted": 0, "angle_from_the_leaving_atom": 85}, {"atoms": "Si2–F3", "group": "F", "length_ang": 1.642, "bond_order": 0.57, "charge": -0.62, "hydrogen_bonds_accepted": 0, "angle_from_the_leaving_atom": 176}, {"atoms": "Si2–F4", "group": "F", "length_ang": 1.62, "bond_order": 0.6, "charge": -0.58, "hydrogen_bonds_accepted": 0, "angle_from_the_leaving_atom": 81}, {"atoms": "Si2–O10", "group": "OH", "length_ang": 1.63, "bond_order": 0.76, "charge": -0.91, "hydrogen_bonds_accepted": 1, "angle_from_the_leaving_atom": 87}]}, {"point": "the products' complex", "molecules": "SiH₂O₂F₂ + SiH₄O + NH₄⁺ + 3 H₂O", "free_energy_at_25_C_kJ_per_mol": {"ωB97M-V": 37.2, "PBE0-D3(BJ)": 24.2, "r²SCAN-D4": 21.3, "LC-ωPBE-D3(BJ)": 36.3, "ωB97M-V in C-PCM": 40.3}, "energy_without_thermal_terms_by_ωB97M-V_kJ_per_mol": -48.9, "centre": "Si2", "centre's_charge": 2.06, "centre's_neighbours": [{"atoms": "Si2–O5", "group": "OH(Si), which leaves", "length_ang": 3.588, "bond_order": 0, "charge": -0.89, "hydrogen_bonds_accepted": 1}, {"atoms": "Si2–O1", "group": "OH", "length_ang": 1.607, "bond_order": 0.8, "charge": -0.93, "hydrogen_bonds_accepted": 1}, {"atoms": "Si2–F3", "group": "F", "length_ang": 1.6, "bond_order": 0.64, "charge": -0.58, "hydrogen_bonds_accepted": 0}, {"atoms": "Si2–F4", "group": "F", "length_ang": 1.603, "bond_order": 0.63, "charge": -0.58, "hydrogen_bonds_accepted": 0}, {"atoms": "Si2–O10", "group": "OH", "length_ang": 1.604, "bond_order": 0.82, "charge": -0.93, "hydrogen_bonds_accepted": 0}]}], "barrier": {"at_25_C_kJ_per_mol": {"ωB97M-V": 58.7, "PBE0-D3(BJ)": 55.9, "r²SCAN-D4": 46.7, "LC-ωPBE-D3(BJ)": 60.2, "ωB97M-V in C-PCM": 65.1}, "range_over_the_methods_kJ_per_mol": 18.4, "that_range_as_percent_of_ωB97M-V's_barrier": 31, "by_ωB97M-V_it_runs": "from the separate reactants to intermediate 3", "its_parts_by_ωB97M-V_kJ_per_mol": {"energy_in_a_vacuum": -9.2, "the_continuum": -27.1, "zero_point_energy": 23.2, "thermal_enthalpy": -13.6, "minus_T_times_entropy": 85.5}, "the_same_rise_by_the_structures'_B3LYP-D4_kJ_per_mol": 58.7}, "rates": [{"celsius": 25, "barrier_by_ωB97M-V_kJ_per_mol": 58.7, "log10_of_the_rate_per_second_with_1_mol_per_L_of_etchant": {"ωB97M-V": 2.5, "PBE0-D3(BJ)": 3.0, "r²SCAN-D4": 4.6, "LC-ωPBE-D3(BJ)": 2.2, "ωB97M-V in C-PCM": 1.4}, "log10_of_the_dilute_rate_constant_from_the_separate_reactants_by_ωB97M-V_L_per_mol_s": 2.5}, {"celsius": 80, "barrier_by_ωB97M-V_kJ_per_mol": 73.3, "log10_of_the_rate_per_second_with_1_mol_per_L_of_etchant": {"ωB97M-V": 2.0, "PBE0-D3(BJ)": 2.5, "r²SCAN-D4": 3.8, "LC-ωPBE-D3(BJ)": 1.9, "ωB97M-V in C-PCM": 1.1}}], "another_path": {"mechanism": "associative: the centre takes a new group, and the bond breaks afterwards", "points": ["the reactants' complex", "saddle 1", "intermediate 1", "saddle 2", "intermediate 2", {"point": "saddle 5", "what": "Between the two ends of its descents, Si2–O5 breaks and H27 moves from O9 to O5.", "unstable_mode_per_cm": "54i", "that_mode_mostly_changes": ["Si2–O5"], "free_energy_at_25_C_kJ_per_mol": {"ωB97M-V": 59.4, "PBE0-D3(BJ)": 57.4, "r²SCAN-D4": 48.9, "LC-ωPBE-D3(BJ)": 63.4, "ωB97M-V in C-PCM": 66.5}, "energy_without_thermal_terms_by_ωB97M-V_kJ_per_mol": -25.9, "centre": "Si2", "centre's_charge": 2.05, "centre's_neighbours": [{"atoms": "Si2–O5", "group": "OH(Si), which leaves", "length_ang": 2.557, "bond_order": 0.12, "charge": -0.9, "hydrogen_bonds_accepted": 0}, {"atoms": "Si2–O1", "group": "OH", "length_ang": 1.613, "bond_order": 0.8, "charge": -0.9, "hydrogen_bonds_accepted": 0, "angle_from_the_leaving_atom": 77}, {"atoms": "Si2–F3", "group": "F", "length_ang": 1.61, "bond_order": 0.62, "charge": -0.59, "hydrogen_bonds_accepted": 0, "angle_from_the_leaving_atom": 177}, {"atoms": "Si2–F4", "group": "F", "length_ang": 1.599, "bond_order": 0.63, "charge": -0.57, "hydrogen_bonds_accepted": 0, "angle_from_the_leaving_atom": 76}, {"atoms": "Si2–O7", "group": "OH", "length_ang": 1.635, "bond_order": 0.72, "charge": -0.87, "hydrogen_bonds_accepted": 2, "angle_from_the_leaving_atom": 79}]}, "the products' complex"], "barrier_at_25_C_kJ_per_mol": {"ωB97M-V": 59.4, "PBE0-D3(BJ)": 57.4, "r²SCAN-D4": 48.9, "LC-ωPBE-D3(BJ)": 63.4, "ωB97M-V in C-PCM": 66.5}}, "net_reaction": {"about": "That bond's reaction with the neutral reagent, between separate molecules in the continuum with no explicit water, each at 1 mol/L but for water, which is pure. Against eight measured equilibria, ωB97M-V's net reactions are 28 kJ/mol (109%) too favourable for the four in which HF replaces a borate's OH, and 6 (47%) off on average for the rest.", "smiles": "O + O[Si](F)(F)O[SiH3] >> O[SiH3] + O[Si](O)(F)F", "free_energy_at_25_C_kJ_per_mol": {"ωB97M-V": 1.2, "PBE0-D3(BJ)": 1.5, "r²SCAN-D4": 0.1, "LC-ωPBE-D3(BJ)": 3.1, "CCSD(T)": 3.9, "ωB97M-V in C-PCM": 1.9}, "energy_without_thermal_terms_by_ωB97M-V_kJ_per_mol": 16.8}, "starts_in_the_search": 10965, "series": ["Si–OSiH₃, with OH or F on the centre, in which what changes is the number of F groups on the centre", "Si(OH)F₂–OSiH₃ with each etchant"], "structures_ang": {"the separate cluster": ["O -1.799 0.250 1.042", "Si -0.204 0.268 1.256", "F 0.288 1.692 1.790", "F 0.234 -0.749 2.408", "O 0.548 -0.094 -0.092", "Si 0.784 -0.392 -1.704", "H -2.414 0.453 1.764", "H -0.520 -0.711 -2.328", "H 1.712 -1.537 -1.819", "H 1.371 0.819 -2.318"], "the reactants' complex": ["O 1.538 -0.145 -0.518", "Si 2.028 0.092 0.987", "F 1.206 -0.833 2.003", "F 3.544 -0.380 1.180", "O 1.922 1.616 1.429", "Si 1.306 3.154 1.433", "O -1.905 0.545 1.031", "N -1.307 -2.184 1.071", "O 0.292 -2.272 -1.302", "O -1.506 -0.987 -2.836", "O -0.738 1.240 -1.375", "H 1.142 -1.024 -0.834", "H -0.051 3.119 2.023", "H 1.251 3.654 0.042", "H 2.209 3.991 2.252", "H -1.517 1.074 1.744", "H -1.535 -1.158 1.111", "H -0.796 -2.459 1.916", "H -1.510 0.899 0.199", "H -0.716 -2.366 0.233", "H -2.171 -2.733 1.009", "H 0.759 -3.013 -1.717", "H -0.348 -1.913 -1.977", "H -1.307 -0.893 -3.780", "H -1.310 -0.105 -2.441", "H -0.654 2.150 -1.696", "H 0.173 0.932 -1.186"], "saddle 1": ["O -0.923 1.760 -0.091", "Si 0.176 1.909 1.099", "F -0.853 2.554 2.209", "F 1.180 3.174 1.072", "O 0.629 0.611 1.955", "Si 1.826 -0.467 2.310", "O -0.689 -2.529 -0.207", "N -2.646 -0.505 0.217", "O 1.682 1.195 -0.319", "O 0.953 -0.963 -1.746", "O -0.622 1.097 -2.638", "H -0.697 1.559 -1.044", "H 3.124 0.233 2.448", "H 1.464 -1.109 3.594", "H 1.919 -1.499 1.252", "H -0.255 -2.848 0.601", "H -1.033 -3.328 -0.640", "H -3.379 -0.567 -0.499", "H -3.080 -0.559 1.145", "H -2.134 0.396 0.120", "H -1.971 -1.293 0.096", "H 1.982 1.858 -0.961", "H 1.464 0.380 -0.847", "H 0.409 -1.596 -1.216", "H 1.630 -1.491 -2.195", "H -0.115 1.717 -3.184", "H -0.040 0.311 -2.530"], "intermediate 1": ["O -0.345 1.134 1.207", "Si -1.751 0.410 0.684", "F -2.704 1.248 -0.342", "F -2.644 0.973 2.008", "O -2.057 -1.172 1.015", "Si -2.786 -2.025 2.227", "O 1.011 -2.018 -0.472", "N 3.041 -0.095 -1.109", "O 1.664 2.210 -0.299", "O -0.861 -0.170 -0.830", "O 0.166 1.563 -2.471", "H -0.429 1.590 2.059", "H -4.236 -1.720 2.288", "H -2.159 -1.720 3.535", "H -2.599 -3.461 1.914", "H 1.033 -2.358 0.438", "H 0.909 -2.803 -1.036", "H 3.201 -0.056 -2.122", "H 2.632 0.812 -0.782", "H 3.935 -0.268 -0.637", "H 2.375 -0.865 -0.893", "H 0.967 1.886 0.322", "H 2.023 3.026 0.081", "H -0.496 0.511 -1.489", "H -0.173 -0.886 -0.698", "H 0.748 2.023 -1.820", "H -0.467 2.231 -2.777"], "saddle 2": ["O 0.811 -0.447 -0.329", "Si 0.135 0.852 0.549", "F 0.725 0.134 1.991", "F -0.457 1.493 -0.921", "O 1.043 2.203 0.844", "Si 1.324 3.625 0.061", "O -1.452 0.699 1.063", "N -2.831 -0.271 -1.229", "O 1.722 -2.535 0.466", "O -0.407 -1.002 -2.655", "O 0.698 -2.457 2.851", "H 0.458 -0.590 -1.249", "H 1.937 3.393 -1.270", "H 0.074 4.407 -0.102", "H 2.271 4.399 0.900", "H -1.567 0.280 1.929", "H 1.304 -1.501 0.096", "H -3.484 -1.046 -1.074", "H -3.323 0.491 -1.710", "H -2.461 0.078 -0.317", "H -2.034 -0.590 -1.817", "H 1.406 -2.635 1.425", "H 2.694 -2.499 0.488", "H -0.215 -0.453 -3.433", "H -0.283 -1.918 -2.953", "H 0.633 -1.482 2.784", "H 1.279 -2.627 3.609"], "intermediate 2": ["O 2.303 -1.059 2.346", "Si 1.145 -1.079 1.151", "F 0.871 -2.768 1.375", "F 1.435 0.589 0.888", "O -0.458 -0.734 1.504", "Si -1.721 -1.698 1.977", "O 1.527 -1.354 -0.475", "N -1.272 1.719 0.306", "O 1.755 2.372 -1.122", "O -1.663 0.541 -2.300", "O 0.941 0.282 -2.348", "H 2.444 -1.919 2.767", "H -1.429 -2.373 3.262", "H -2.053 -2.703 0.940", "H -2.877 -0.786 2.152", "H 2.660 2.662 -1.321", "H -0.917 0.909 0.856", "H -1.502 1.388 -0.653", "H -2.110 2.109 0.750", "H 1.472 -2.283 -0.744", "H -0.548 2.444 0.251", "H -0.068 0.352 -2.385", "H 1.811 1.883 -0.274", "H -2.050 1.040 -3.039", "H -2.154 -0.297 -2.268", "H 1.287 1.175 -1.973", "H 1.172 -0.412 -1.623"], "saddle 3": ["O 0.640 0.972 -1.385", "Si -0.967 0.750 -1.018", "F -1.133 2.364 -0.625", "F -2.069 0.873 -2.220", "O -0.828 -1.057 -1.490", "Si -1.608 -1.870 -2.741", "O 1.765 -0.872 1.766", "N -0.294 1.973 2.461", "O 0.677 -2.352 -0.101", "O -1.470 0.312 0.505", "O 2.038 1.716 0.875", "H 1.104 0.202 -1.748", "H -1.105 -3.260 -2.670", "H -3.071 -1.843 -2.529", "H -1.253 -1.258 -4.039", "H -0.115 -1.683 -0.820", "H 1.972 0.049 1.473", "H 2.605 -1.238 2.084", "H -0.874 1.338 1.870", "H -0.737 2.895 2.525", "H 0.639 2.054 2.004", "H 1.106 -1.776 0.614", "H 0.180 -3.044 0.367", "H -1.543 -0.636 0.693", "H -0.189 1.581 3.403", "H 2.862 2.216 0.776", "H 1.668 1.593 -0.030"], "intermediate 3": ["O 0.267 0.750 -1.406", "Si -1.215 0.771 -0.664", "F -1.113 2.412 -0.413", "F -2.549 0.917 -1.590", "O -1.388 -1.104 -0.997", "Si -2.532 -1.905 -1.955", "O 2.185 -0.887 1.163", "N 2.059 2.448 -0.009", "O 0.315 -2.484 0.147", "O -1.388 0.481 0.959", "O 0.907 1.279 2.302", "H 0.581 -0.094 -1.764", "H -2.173 -3.336 -1.861", "H -3.884 -1.666 -1.410", "H -2.425 -1.424 -3.347", "H -0.655 -1.717 -0.495", "H 2.792 -1.333 1.773", "H 1.788 -0.147 1.680", "H 1.737 2.189 0.947", "H 3.065 2.270 -0.100", "H 1.874 3.441 -0.186", "H 1.014 -1.898 0.564", "H -0.083 -2.985 0.876", "H -1.553 -0.436 1.225", "H 1.528 1.862 -0.687", "H 0.854 1.522 3.239", "H -0.009 1.075 2.010"], "saddle 4": ["O 0.406 1.309 -1.902", "Si -1.110 0.997 -1.369", "F -1.647 2.541 -1.538", "F -2.162 0.349 -2.418", "O -0.464 -1.044 -1.295", "Si -1.280 -2.386 -1.893", "O 2.541 1.071 0.758", "N 0.267 2.283 1.966", "O 1.360 -1.382 0.528", "O -1.473 0.859 0.214", "O -1.087 -1.217 1.842", "H 0.996 0.552 -2.025", "H -0.543 -3.577 -1.413", "H -2.666 -2.397 -1.377", "H -1.279 -2.334 -3.370", "H 0.281 -1.215 -0.630", "H 3.401 1.124 1.205", "H 2.687 1.458 -0.121", "H 0.152 2.008 2.947", "H -0.502 1.875 1.393", "H 1.172 1.915 1.598", "H 2.011 -2.091 0.406", "H 1.871 -0.540 0.623", "H -1.377 0.007 0.722", "H 0.250 3.307 1.898", "H -1.623 -2.012 1.700", "H -0.183 -1.461 1.550"], "the products' complex": ["O -0.152 1.758 -1.422", "Si -1.744 1.962 -1.329", "F -2.308 2.778 -2.584", "F -1.978 2.943 -0.084", "O -1.621 -1.166 0.425", "Si -1.605 -1.044 2.083", "O 2.336 -1.117 1.188", "N 1.455 1.589 0.950", "O 0.623 -2.007 -0.729", "O -2.634 0.633 -1.211", "O 0.896 -0.188 -2.739", "H 0.244 1.007 -1.988", "H -0.676 0.026 2.526", "H -2.987 -0.705 2.487", "H -1.184 -2.331 2.690", "H -0.801 -1.520 -0.026", "H 3.289 -1.252 1.055", "H 2.149 -1.489 2.066", "H 1.810 0.612 1.047", "H 2.244 2.243 0.914", "H 0.867 1.815 1.760", "H 1.315 -1.785 -0.056", "H 0.695 -2.961 -0.888", "H -2.309 -0.092 -0.601", "H 0.888 1.676 0.081", "H 0.808 -0.937 -2.098", "H 0.381 -0.449 -3.518"], "saddle 5": ["O 3.036 -0.307 -0.982", "Si 2.571 0.861 0.027", "F 3.958 1.265 0.738", "F 2.153 2.240 -0.666", "O 0.416 0.282 -1.221", "Si -0.382 1.303 -2.253", "O 1.590 0.467 1.274", "N -1.288 0.915 1.454", "O -0.623 -2.049 -0.674", "O -3.029 -0.825 0.008", "O 0.712 -2.229 1.720", "H 2.349 -0.637 -1.584", "H -0.922 2.463 -1.501", "H 0.556 1.790 -3.291", "H -1.504 0.570 -2.891", "H 1.106 -1.340 1.619", "H 1.893 0.716 2.164", "H -1.916 0.276 0.918", "H -0.291 0.686 1.286", "H -1.463 1.884 1.163", "H -1.491 0.830 2.456", "H -0.175 -2.237 0.187", "H -1.533 -1.770 -0.432", "H -3.482 -0.428 -0.753", "H -3.728 -1.260 0.522", "H 1.466 -2.837 1.743", "H 0.018 -0.629 -1.030"]}, "run_times": ["search by a learned potential (OrbMol-v2) plus a model of solvation (27 atoms): 1,067 s on 32 vCPUs (Intel Xeon).", "convergence of saddles, with the descents to their ends, by B3LYP-D4 in C-PCM water, in PySCF, 5 runs (27 atoms): 431 to 982 s each on 8 vCPUs (AMD EPYC, Intel Xeon).", "relaxation of the lowest candidates by B3LYP-D4 in C-PCM water, in PySCF, 5 runs (27 atoms): 325 to 479 s each on 8 vCPUs (AMD EPYC, Intel Xeon).", "vibrations by B3LYP-D4 in C-PCM water, in PySCF, 10 runs (27 atoms): 641 to 1,045 s each on 16 vCPUs (AMD EPYC, Intel Xeon).", "search by a learned potential (OrbMol-v2) plus a model of solvation, 4 runs (3 to 10 atoms): 10 to 237 s each on 4 vCPUs (AMD EPYC, Intel Xeon).", "relaxation of the lowest candidates by B3LYP-D4 in C-PCM water, in PySCF, 5 runs (3 to 17 atoms): 17 to 294 s each on 4 vCPUs (AMD EPYC).", "vibrations by B3LYP-D4 in C-PCM water, in PySCF, 5 runs (3 to 17 atoms): 7 to 412 s each on 4 vCPUs (AMD EPYC, Intel Xeon).", "search by a learned potential (OrbMol-v2) plus a model of solvation (17 atoms): 461 s on 16 vCPUs (Intel Xeon).", "def2-TZVPD single points in PySCF, in four functionals in SMD water, and in ωB97M-V also in C-PCM and a vacuum, 15 runs (3 to 27 atoms): 18 to 1,059 s each on 4 vCPUs (AMD EPYC, Intel Xeon)."]}